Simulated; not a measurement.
{"series": "Sharp joins of Mo and TiN", "what_changes": "their faces or their orientation, and with those the strains of the match", "about": "These values are gathered from the members' own records, and the series may have further members that aren't given here. A pair of members is compared in the methods that have both. The methods disagree on it if two put it in opposite orders, each by more than any stated margin, and it's otherwise too close to tell if one is within that margin. Signs are counted likewise. A percentage is null where the mean size is within the margin. Agreement between methods doesn't show that they're right.", "quantities": [{"quantity": "the specific resistance at 300 K, in fΩ m²", "methods_and_checks": ["Landauer transmission at zero bias between perfect leads, by plane-wave DFT, with every method on one structure. The value is 1/G − (1/G₁ + 1/G₂)/2, where G₁ and G₂ are the ballistic conductances of the two leads alone. This method missed its lab check. On sharp joins of 27 pairs of elemental metals, the main method differed from the resistances measured in cold, mostly sputtered multilayers by a factor of 1.8 on average, with 16 too high, and several off by over threefold. A magnet counted by a quarter of the sum of its two spins' resistances. Without the 4 pairs that mix most in those samples the mean factor was 1.6. Where two pairs' measurements differ by over 75%, it ordered them rightly 83% of the time. Through a layer of h-BN it was many orders of magnitude under the one measurement, whose transferred sheet may not have been in clean contact. We found no usable measurement for a conducting liner, a residue or a compound's join."], "members": [{"member": "N-terminated TiN(111) | Mo(110)", "note": "9:10 cells of TiN:Mo, with their closest rows of metal atoms 0° apart and strains of up to 0.7%.", "r²SCAN": 1.33, "PBEsol": 1.27, "LAK": 1.38}, {"member": "Ti-terminated TiN(111) | Mo(110)", "note": "9:10 cells of TiN:Mo, with their closest rows of metal atoms 0° apart and strains of up to 0.7%.", "r²SCAN": 1.47, "PBEsol": 1.43, "LAK": 1.5}, {"member": "TiN(001) | Mo(110)", "note": "5:7 cells of TiN:Mo, with their closest rows of metal atoms 9° apart and strains of up to 2.6%. Other forms, in r²SCAN: 1.08 (0.02 J/m² higher).", "r²SCAN": 1.01, "PBEsol": 0.979, "LAK": 1.06}], "agreement": {"margin": 0.02, "all methods": {"on_each_member's_sign": {"agree": 3, "disagree": 0}, "on_each_pair's_order": {"agree": 3, "disagree": 0}}, "PBEsol against r²SCAN": {"on_each_member's_sign": {"agree": 3, "disagree": 0}, "on_each_pair's_order": {"agree": 3, "disagree": 0}, "mean_difference": -0.0437, "mean_absolute_difference_as_percent_of_the_mean_size": 3.4, "mean_absolute_difference_in_changes_between_members_as_percent_of_their_mean_size": 6.3}, "LAK against r²SCAN": {"on_each_member's_sign": {"agree": 3, "disagree": 0}, "on_each_pair's_order": {"agree": 3, "disagree": 0}, "mean_difference": 0.0433, "mean_absolute_difference_as_percent_of_the_mean_size": 3.4, "mean_absolute_difference_in_changes_between_members_as_percent_of_their_mean_size": 4.3}}}, {"quantity": "the work of adhesion (the least, where several interfaces were parted), in J/m²", "methods_and_checks": ["Plane-wave DFT, at 0 K, with the other methods as single points. Works of adhesion missed our lab check, on 12 similar pairs, nearly all with Cu. Clean cells at 0 K differed from the measurements, most of which were made hot, by 99% of their size on average (10 too high)."], "members": [{"member": "N-terminated TiN(111) | Mo(110)", "note": "9:10 cells of TiN:Mo, with their closest rows of metal atoms 0° apart and strains of up to 0.7%.", "r²SCAN": 4.62, "PBEsol": 5.59, "RPBE": 3.86}, {"member": "Ti-terminated TiN(111) | Mo(110)", "note": "9:10 cells of TiN:Mo, with their closest rows of metal atoms 0° apart and strains of up to 0.7%.", "r²SCAN": 5.09, "PBEsol": 5.27, "RPBE": 4.46}, {"member": "TiN(001) | Mo(110)", "note": "5:7 cells of TiN:Mo, with their closest rows of metal atoms 9° apart and strains of up to 2.6%.", "r²SCAN": 2.66, "PBEsol": 2.91, "RPBE": 2.07}], "agreement": {"margin": 0.05, "all methods": {"on_each_member's_sign": {"agree": 3, "disagree": 0}, "on_each_pair's_order": {"agree": 2, "disagree": 1}}, "PBEsol against r²SCAN": {"on_each_member's_sign": {"agree": 3, "disagree": 0}, "on_each_pair's_order": {"agree": 2, "disagree": 1}, "mean_difference": 0.467, "mean_absolute_difference_as_percent_of_the_mean_size": 11.3, "mean_absolute_difference_in_changes_between_members_as_percent_of_their_mean_size": 32.5}, "RPBE against r²SCAN": {"on_each_member's_sign": {"agree": 3, "disagree": 0}, "on_each_pair's_order": {"agree": 3, "disagree": 0}, "mean_difference": -0.66, "mean_absolute_difference_as_percent_of_the_mean_size": 16.0, "mean_absolute_difference_in_changes_between_members_as_percent_of_their_mean_size": 7.0}}}]}